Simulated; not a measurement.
{"property": "binding of a point defect to a dislocation", "host": "InP", "host_structure": "zinc-blende", "dislocation": "Lomer edge dislocation", "burgers_vector": "1/2⟨110⟩, 4.18 Å long", "line": "⟨110⟩", "glide_plane": "{001}", "core": "P core", "form": "5/7 ring (rings as seen along the line)", "defect": "Fe in place of In", "series": ["Substitutes for In, and its vacancy, at the Lomer edge dislocation (P core) in InP, by defect", "Fe in place of In at the dislocations of InP, by dislocation"], "definition": "The defect's energy in the perfect crystal less that at its best place found at the core, each over the same cell without it, so that a positive value means attraction. The defect is defined by the atoms added and removed, and may take any shape. The main value has the Fermi level at the middle of each method's own gap, and on each side the charge that HSE06 makes stable there, among those found. The cores' own bands keep their filling.", "cell": "A periodic cell of 560 atoms, 16.7 Å long along the line, has two straight dislocations of opposite sign. Each lies 21 Å from the nearest other, and the cell was strained to cancel its mean stress, except along the line. The two cores are chemically unlike, and can carry opposite charges, which shifts each one's electrostatic potential. One dislocation takes the defect.", "method": "Plane-wave PAW DFT in our DFT code, at 0 K, with no vibrations or spin–orbit coupling. Every run has a cutoff of 330 eV (the middle of its fade, and below the program's default for many elements) and Gaussian smearing of 0.01 eV. r²SCAN relaxed the structures, at its own lattice. The values in HSE06 and a dielectric-dependent r²SCAN hybrid (10.3% exact exchange, which is 1/ε∞ in r²SCAN) are single points on those. Each supercell's energy follows our DFT code's search for lower electronic states, magnetic ones included. The reference is a perfect supercell of 576 atoms with the same length along the line. Forces are under 0.02 eV/Å, at the k-point (¼, ¼, ¼). Charged cells have Kumagai and Oba's correction, with r²SCAN's static permittivity (a mean of 12.7), and the two cells are aligned by the potential at the atoms farthest from the cores. A charge counts only where our own test finds its carriers bound to the defect, and not spread through the cell or along a core. A carrier that only a hybrid's own relaxation would trap is missed.", "search": "At the core the learned potential PET-OMat made 55 relaxations, from unlike sites and from random leaps. At each charge of the main search another learned potential relaxed 34 starts. DFT relaxed 10 structures: the lowest of those and some sites picked for their strain or bonding, and at other charges its own lowest and some with a bond opened. The perfect crystal was searched likewise, with 3 in DFT.", "known_errors": "This kind of calculation missed its small check against measurements. In Si, r²SCAN binds neutral O 44% and neutral B 90% more strongly than measured, and neutral Au 53% more weakly, though measurements average over sites. A weaker check of sites, mostly against images of nitride alloys, passed with 9 of 10: in eight cases in GaN, AlN and diamond (four from one experiment) r²SCAN puts the solute on the observed side of the core, as its size alone would, and in GaN it picks the dislocation that gathers more Al, but not the one that gathers more Mg. Binding energies in other hosts, and the charge levels, are unchecked. In 15 repeats, a cell with 1.8 times the atoms changed r²SCAN's binding by 0.025 eV (3%) on average, and by up to 0.08 eV (20%) for a charged dopant in GaAs. In 5, a longer line changed it by 0.016 eV (1%) on average. In 29 random cases, two searches from different seeds, one twice as wide and neither with exchanges of atoms, gave main values within 0.05 eV in 25. For a vacancy and an interstitial in SiC they differed by 0.6 and 0.7 eV (19 and 66%). In 6 cases the energy at some charge differed by over 0.1 eV, so the other charges and the levels are less sure. On 67 bindings in 14 semiconductors, r²SCAN in VASP differed by 0.024 eV (2%) on average, and at most by 0.18 eV (43%), for Cu in InP. That leaves out five in which VASP ended in another spin state, and those in which it gave no value. In 58 tests of r²SCAN, PBEsol and RPBE on small cells, these settings gave forces within 0.5% of those at 600 eV with the default cores.", "doubts": ["A charged defect's binding here includes the electrostatic potential of a charged line, which depends on the distance to the other core, and in a real crystal on its screening.", "Some of these results are doubtful; see the notes after them."], "charge": {"at_the_core": -1, "in_the_perfect_crystal": -1}, "binding_energy_eV": {"r²SCAN": 0.65, "HSE06": 0.54, "dielectric-dependent r²SCAN hybrid": 0.6}, "agreement": "All find attraction. They span 0.11 eV, or 18% of their mean size.", "by_charge": {"+1": {"r²SCAN at the core": "changes the other dislocation's bonds, probably by passing carriers to it", "r²SCAN in the perfect crystal": "leaves holes in a band"}, "0": {"r²SCAN at the core": "4 P at 2.29 Å, 5.0 μB", "r²SCAN in the perfect crystal": "4 P at 2.37–2.38 Å, 5.0 μB", "binding_eV": {"r²SCAN": 0.58, "HSE06": 0.53}}, "−1": {"r²SCAN at the core": "4 P at 2.27–2.36 Å, 4.0 μB", "r²SCAN in the perfect crystal": "4 P at 2.38–2.39 Å, 4.0 μB", "binding_eV": {"r²SCAN": 0.65, "HSE06": 0.54}}}, "charge_levels": {"about": "Transitions between the charges that count, in eV above the perfect crystal's valence edge, so with no shallow, hydrogen-like ones. HSE06 has only the charges that r²SCAN makes stable, or nearly so, in or near its gap, at the core or in the crystal. The core's are given only within the window in which the clean core stays neutral, as judged by the clean array's bands and by opening a bond to trap two carriers.", "r²SCAN": {"crystal's_gap": 1.03, "in_the_perfect_crystal": {"0/−1": 0.71}, "window": [0.37, 0.61], "at_the_core": "none found", "binding_eV_with_the_Fermi_level_at_the_window's_ends": [0.58, 0.58]}, "HSE06": {"crystal's_gap": 1.36, "in_the_perfect_crystal": {"0/−1": 0.62}, "window": [0.44, 0.91], "at_the_core": {"0/−1": 0.6}, "binding_eV_with_the_Fermi_level_at_the_window's_ends": [0.53, 0.54]}}, "by_place": {"about": "r²SCAN's binding at each unlike place that it relaxed, with the charge 0 there and in the perfect crystal. It leaves out 1 where the defect didn't hold that charge or the other dislocation changed, which may be lower. ", "columns": ["x from the core's middle (Å)", "y", "the clean site's volume (% over the crystal's)", "nearest atoms", "binding (eV)"], "rows": [[0.0, 4.7, -8.1, "4 P at 2.29 Å", 0.58], [-1.7, 1.6, -5.1, "4 P at 2.27–2.40 Å", 0.39], [-10.2, 7.1, -0.2, "4 P at 2.34–2.39 Å", 0.04, "between the dislocations"]]}, "structures_in_r²SCAN": {"about": "Of the main states. Atoms are given in Å from the guest, with z along the line, and at the core y normal to {001}. The crystal's nearest neighbours are 2.56 Å apart. A Löwdin charge depends on its basis, and suits only a comparison of the two places.", "clean_core": {"period_ang": 4.18, "in_8.35_ang_of_line": {"rings_of_3_4_5_or_7_atoms": {"5": 4, "7": 4}, "atoms_without_their_four_usual_neighbours": {"P bonded to 3 In and 1 P": 4}}, "shortest_and_longest_bonds_ang": {"In–P": [2.47, 2.72], "P–P": [2.23, 2.23]}, "least_and_greatest_bond_angle_deg": [92, 129]}, "at_the_core": {"ang_from_the_core's_middle": 2.3, "side": "the extra half-plane's (compressed)", "clean_site's_Voronoi_volume_percent_over_the_crystal's": -5.1, "clean_site's_neighbours": {"P": 4}, "electron's_potential_energy_at_the_clean_site_over_the_far_atoms'_eV": -0.19, "nearest_atoms": "4 P at 2.27–2.36 Å", "ang_off_its_site": 0.12, "host_atoms_that_moved_over_0.3_bonds": 0, "Lowdin_charge_e": 0.92, "moment_added_to_the_cell_muB": 4.0, "guest's_Hirshfeld_moment_muB": 3.19, "charge_correction_eV": 0.05, "atoms": ["Fe 0.00 0.00 0.00", "P 1.49 1.72 0.00", "P -1.92 1.32 0.00", "P 0.55 -1.20 1.96", "P 0.55 -1.20 -1.96", "In 3.37 0.10 0.00", "P 2.78 -1.30 2.08", "P 2.78 -1.30 -2.09", "In -3.75 -0.37 0.00", "In -0.97 -3.26 2.08", "In -0.97 -3.26 -2.09", "In 1.69 3.12 2.03", "In 1.69 3.12 -2.04", "In -0.08 0.08 4.11", "In -0.08 0.08 -4.11", "In -2.26 2.79 2.02", "In -2.26 2.79 -2.02", "P -3.28 -1.84 2.09", "P -3.28 -1.84 -2.09"]}, "in_the_perfect_crystal": {"nearest_atoms": "4 P at 2.38–2.39 Å", "ang_off_its_site": 0.0, "host_atoms_that_moved_over_0.3_bonds": 0, "Lowdin_charge_e": 0.98, "moment_added_to_the_cell_muB": 4.0, "guest's_Hirshfeld_moment_muB": 3.34, "charge_correction_eV": 0.05, "atoms": ["Fe 0.00 0.00 0.00", "P -2.25 -0.79 0.00", "P -0.01 2.38 0.00", "P 1.13 -0.80 -1.94", "P 1.13 -0.80 1.94", "In -2.38 -3.33 0.00", "In 2.35 3.36 0.00", "In 0.02 -0.02 -4.11", "In 0.02 -0.02 4.11", "In -3.57 -0.02 2.03", "In -1.18 3.37 2.04", "In -3.57 -0.02 -2.04", "In -1.17 3.37 -2.04", "In 3.55 -0.02 -2.08", "In 1.20 -3.34 -2.08", "In 1.20 -3.34 2.08", "In 3.55 -0.02 2.08"]}}, "notes_on_the_results": {"doubts": ["So whatever happens over about 5 Å from a core may owe more to the cell than to a lone dislocation."]}, "run_times": ["r²SCAN relaxation of the host alone in the dipole's cell, with a search for lower electronic states, in our DFT code (560 atoms): 52 s on one H200.", "a search of a defect's sites and shapes, with the learned potential PET-OMat, 2 runs (560 to 576 atoms): 147 to 237 s each on 16 vCPUs (AMD EPYC).", "r²SCAN relaxation of the defect in the dipole's cell, with a search for lower electronic states, in our DFT code, 10 runs (560 atoms): 134 to 287 s each on one H100.", "relaxations with a learned potential, and not DFT, 6 runs (560 to 576 atoms): 5 to 7 s each on one shared H100.", "HSE06 single point of the defect in the dipole's cell, with a search for lower electronic states, in our DFT code, 3 runs (560 atoms): 302 to 909 s each on one H100.", "HSE06 single point of the host alone in the dipole's cell, with a search for lower electronic states, in our DFT code (560 atoms): 99 s on one H200.", "r²SCAN relaxation of carriers that the clean core traps, in the dipole's cell, with a search for lower electronic states, in our DFT code, 2 runs (560 atoms): 76 to 107 s each on one H200.", "dielectric-dependent r²SCAN hybrid single point of the defect in the dipole's cell, with a search for lower electronic states, in our DFT code (560 atoms): 339 s on one H100.", "dielectric-dependent r²SCAN hybrid single point of the host alone in the dipole's cell, with a search for lower electronic states, in our DFT code (560 atoms): 132 s on one H200.", "r²SCAN relaxation of the host alone in the perfect supercell, with a search for lower electronic states, in our DFT code (576 atoms): 46 s on one H100.", "r²SCAN relaxation of the defect in the perfect supercell, with a search for lower electronic states, in our DFT code, 3 runs (576 atoms): 129 to 169 s each on one H100.", "HSE06 single point of the defect in the perfect supercell, with a search for lower electronic states, in our DFT code, 2 runs (576 atoms): 873 to 941 s each on one H100.", "HSE06 single point of the host alone in the perfect supercell, with a search for lower electronic states, in our DFT code (576 atoms): 111 s on one H200.", "dielectric-dependent r²SCAN hybrid single point of the defect in the perfect supercell, with a search for lower electronic states, in our DFT code (576 atoms): 758 s on one H100.", "dielectric-dependent r²SCAN hybrid single point of the host alone in the perfect supercell, with a search for lower electronic states, in our DFT code (576 atoms): 148 s on one H200."]}